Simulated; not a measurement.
{"formula": "Zr2FeNiSb2", "space_group": "I-42d", "property": "spin–orbit splittings at the band edges", "method": {"name": "r²SCAN with spin–orbit coupling", "program": "dft", "known_error": "In our tests on 11 semiconductors with no atom heavier than tellurium, r²SCAN's split-off energies were typically 5% under the measured ones (in Carrier and Wei, arXiv:cond-mat/0403409), while its gaps are usually too narrow, and its spin splittings have had only one test against measurement (Sakano et al., arXiv:1205.3005)."}, "notes": ["The bands, and so the gap, were made self-consistent with spin–orbit coupling, with no atom moved.", "Coordinates of k are in the reciprocal axes of the conventional cell."], "caution": "The crystal's structure or ground state is in some doubt; see the notes after the results.", "structure": {"cell": {"a": 6.092, "c": 12.17}, "sites": [["Zr", "8d", 0.246, 0.25, 0.125], ["Fe", "4a", 0, 0, 0], ["Ni", "4b", 0, 0, 0.5], ["Sb", "8d", 0.7548, 0.25, 0.125]], "relaxed_in": "r²SCAN", "starting_structure": "a calculated one from the Open Quantum Materials Database"}, "values": {"r²SCAN_gap_without_the_coupling_eV": 0.71, "r²SCAN_gap_with_the_coupling_eV": 0.7, "valence_top_at": "zone-boundary point k = (0.5, 0.5, 0)", "conduction_bottom_at": "near k = (0, 0, 0.75)", "valence_spin_splitting_meV": 0, "valence_spin_splitting_coefficient_α_eV_Å": 0.05, "conduction_spin_splitting_meV": 0}, "ground_state": {"method": "r²SCAN", "program": "dft", "energy_above_hull_meV_per_atom": 0, "magnetic_order": "none"}, "notes_on_the_results": {"notes": ["Without the coupling, neither edge is a threefold level that lies clear of the other bands, so no split-off energy is given.", "Spins at the valence edge: the band's two branches lie within 1 meV of each other. Near the zone-boundary point k = (0.5, 0.5, 0) they part by 2αk, with a linear coefficient α of 0.05 eV Å across [1 −1 0] and next to nothing along it. The spins keep mostly to one axis, along [1 −1 0]. Their component along it makes up 100% of their squared length, with each direction of k weighted by its splitting squared. The points that are equivalent to it, or nearly, have other axes, and over them all the share is 50%. Rashba's pattern makes up 50% of the spins' squared length, with the same weights.", "Spins at the conduction edge: the band's two branches lie within 1 meV of each other. The edge lies 0.129 Å⁻¹ from the zone-boundary point k = (0, 0, 1), where time reversal makes them meet, and 52 meV lower than the band there. That is more than the splitting, so the edge has been moved by something else, and no linear coefficient describes it.", "The remaining notes are on the crystal's structure and ground state.", "Without spin–orbit coupling, a narrow gap in r²SCAN of a compound of Sb, Te, Hg or Tl can be too wide as well as too narrow."]}, "run_times": {"this_property": ["r²SCAN+SOC single point with band energies (12 atoms, 75 k-points, with a search for the band edges over many further k-points): 56 s on 16 vCPUs (AMD EPYC)."]}}